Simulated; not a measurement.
{"formula": "ThCoSiC", "space_group": "P4/nmm", "property": "electric field gradients and quadrupole couplings", "method": {"name": "r²SCAN", "program": "dft", "known_error": "In our tests on 74 crystals, 83 quadrupole couplings of various elements lay typically 10% from the measured ones, and within 25% four times in five, though small ones can be far off."}, "notes": ["The gradients are for atoms at rest. Vzz is the tensor's principal value of largest size. A coupling is the size of eQVzz/h, for the isotope's tabulated quadrupole moment Q (Stone, IAEA, INDC(NDS)-0833, 2021).", "Spin–orbit coupling is left out, which can move the gradients at and beside Th. In our tests it moved some heavy elements' by next to nothing, and Bi's in Bi₂Se₃ by over half.", "We haven't compared a gradient at Th with measurement, so the known error doesn't cover it."], "caution": "Some of these results are doubtful; see the notes after them.", "structure": {"origin_choice": 2, "cell": {"a": 3.834, "c": 8.273}, "sites": [["Th", "2c", 0.25, 0.25, 0.3341], ["Co", "2a", 0.75, 0.25, 0], ["Si", "2c", 0.25, 0.25, 0.8579], ["C", "2c", 0.25, 0.25, 0.6324]], "relaxed_in": "r²SCAN", "starting_structure": "a calculated one from the Alexandria database"}, "values": {"sites": {"Th": {"Vzz_1e21_V_per_m2": 2.53, "asymmetry": 0.0, "isotope": "229Th", "quadrupole_coupling_size_MHz": 191, "highest_NQR_line_MHz": 57.2}, "Co": {"Vzz_1e21_V_per_m2": -1.87, "asymmetry": 0.0, "Vzz_axis": "along c", "isotope": "59Co", "quadrupole_coupling_size_MHz": 19.0, "highest_NQR_line_MHz": 4.07}, "Si": {"Vzz_1e21_V_per_m2": -1.6, "asymmetry": 0.0}, "C": {"Vzz_1e21_V_per_m2": -0.13, "asymmetry": 0.0}}}, "ground_state": {"method": "r²SCAN", "program": "dft", "energy_above_hull_meV_per_atom": 0, "magnetic_order": "none"}, "notes_on_the_results": {"notes": ["By Löwdin's projections, Co's d orbitals hold 8.01 electrons, and dxy + dx²−y² − (dxz + dyz)/2 − dz² is −0.17, with z along the axis of Vzz. These counts move charge from anions to cations, so they compare only between sites with like neighbours, and to about 0.03 electron. A positive imbalance makes Vzz more positive, but uneven p orbitals, which aren't counted, often outweigh it.", "At Th, Si and C, a coarser mesh of k-points may change the gradient by up to a quarter, or by 0.04 × 10²¹ V/m² where it is small."]}, "run_times": {"this_property": ["r²SCAN single point with electric field gradients (8 atoms, 3,150 k-points): 7 s on 16 vCPUs (AMD EPYC).", "r²SCAN single point with electric field gradients (8 atoms, 1,568 k-points): 12 s on 4 vCPUs (AMD EPYC).", "r²SCAN single point (8 atoms, 726 k-points): 9 s on 4 vCPUs (AMD EPYC).", "Together these used 3.3 vCPU-minutes."]}}